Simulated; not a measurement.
{"formula": "Sc2Au3Zn5", "space_group": "Cmc2_1", "property": "orbital make-up of the electronic states", "method": {"name": "r²SCAN, with Löwdin's projections of the states", "program": "our DFT code", "known_error": "In our tests on 61 crystals, our DFT code and VASP agreed within 0.05 eV on a centre and 1 point on a share nine times in ten, but another choice of orbitals often changes a share by 10 to 60% of itself, and typically moves a centre by 0.1 eV, or by 0.3 for an early metal's d and 0.7 for a metal's p."}, "notes": ["Our DFT code projects the states on free atoms' orbitals, made orthogonal by Löwdin's method, and our own script averages over energy, so counts and shares are approximate.", "A shell's centre is the mean energy of the middle 80% of its filled states, over all its element's atoms, and its marks are the means around their 10% and 90% points. Its count includes its share of the bonds, so a formally empty shell has one too.", "In our tests against measurement (in arXiv:1505.05245 and arXiv:2007.11150), r²SCAN put the d states of Zn and Cd 1.6 to 3.2 eV too high.", "Energies are from the Fermi level, and states are counted down to −12 eV, or −17 for Sc 3d and Zn 3d. A shell may have gaps between its marks, so its centre is a mean and needn't be a level. Weight in a distant band can pull a mark far out, and the centre too.", "Densities of states are of both spins, and are converged to about 5%, except beside narrow peaks and in dips. Those at the Fermi level are averaged over about 0.1 eV, so beside a steep edge they take in its tail.", "The d shell of Sc is wide enough to take in part of the neighbours' states, so its weight in the filled states and at the Fermi level can be too high.", "These states are calculated without spin–orbit coupling, which would split Au 5d."], "caution": "Some of these results are doubtful; see the notes after them.", "values": {"filled_shells": {"Sc 3d": {"electrons_per_atom": 2.1, "centre_eV": -2.03, "lower_mark_eV": -6.3, "upper_mark_eV": -0.2}, "Au 5d": {"electrons_per_atom": 9.7, "centre_eV": -5.28, "lower_mark_eV": -7.1, "upper_mark_eV": -4.3}, "Zn 3d": {"electrons_per_atom": 10.0, "centre_eV": -7.58, "lower_mark_eV": -8.0, "upper_mark_eV": -6.6}}, "states_at_the_fermi_level_per_eV_per_atom": 0.38, "mean_states_per_eV_per_atom_in_ranges_from_the_fermi_level": {"−1.5 to 0 eV": 0.41, "−0.3 to 0 eV": 0.41, "0 to 0.3 eV": 0.41, "0 to 1.5 eV": 0.48}, "shares_at_the_fermi_level_percent": {"Sc 3d": 48, "Au 5d": 4, "Zn 3d": 1, "the rest": 47}, "states_at_the_fermi_level_per_eV_per_atom_of_its_element": {"Sc 3d": 0.9, "Au 5d": 0.054, "Zn 3d": 0.006}}, "structure": {"cell": {"a": 4.376, "b": 23.717, "c": 6.645}, "sites": [["Sc", "4a", 0, 0.0172, 0], ["Sc", "4a", 0, 0.3159, 0.1269], ["Au", "4a", 0, 0.1112, 0.7356], ["Au", "4a", 0, 0.2784, 0.6694], ["Au", "4a", 0, 0.4524, 0.7872], ["Zn", "4a", 0, 0.1045, 0.342], ["Zn", "4a", 0, 0.2006, -0.0439], ["Zn", "4a", 0, 0.2094, 0.3661], ["Zn", "4a", 0, 0.3791, 0.5044], ["Zn", "4a", 0, 0.4449, 0.1813]], "relaxed_in": "r²SCAN", "starting_structure": "a calculated one from the Alexandria database"}, "ground_state": {"method": "r²SCAN", "program": "our DFT code", "energy_above_hull_meV_per_atom": 41, "magnetic_order": "none"}, "notes_on_the_results": {"notes": ["Within 1.5 eV of the Fermi level the density of states, per eV and atom and averaged over about 0.1 eV, is highest (0.79) at the upper end of that range. Within 1.5 eV of the Fermi level it is lowest (0.27) at the lower end of that range.", "The rest of the states lies in shells that aren't named, such as most elements' outer s, or in no orbital, as between the atoms. At the Fermi level it is so large that the named shells are a poor description. Most metals' empty p shells aren't projected on, so their neighbours' counts and shares take in part of that weight.", "The remaining notes are on the crystal's structure and ground state.", "The crystal's relaxation moved far from the starting structure."]}, "run_times": {"this_property": ["Our DFT code, r²SCAN single point with density of states (20 atoms, 384 k-points, 2,250-point k-mesh for the density of states): 4.1 min on 16 vCPUs (AMD EPYC)."]}}